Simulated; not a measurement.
{"material": "amorphous C₆₅Si₃₀H₅ at 2.129 g/cm³", "family": "covalent amorphous films", "design": {"base": "C", "second": "H", "second_percent": 5, "third": "Si", "third_percent": 30, "fourth": null, "fourth_percent": 0, "packing": 78}, "nominal_atomic_percent": {"C": 65.0, "H": 5.0, "Si": 30.0}, "method": "One cell of this glass, which learned potentials quenched from the melt and DFT then relaxed. One cell's values scatter about the glass's. Springs hindered gas molecules from forming while it was hot, and where there is Si they also hinder any O from bonding to C or H. The density is an input. So fast a quench leaves far more dangling bonds than a real film has, and the composition may really crystallise or unmix. VASP then calculated the cells in r²SCAN+rVV10 at one k-point, without spin. A cell counts as relaxed if no force is over 0.15 eV/Å. A learned potential proposes how the ions follow a strain or a field, and directions in which it slides are pinned. That can leave one cell's modulus a fifth too high. The moduli are Voigt's averages, an upper bound. Neighbours are counted within 0.4 Å of the sum of their covalent radii but not across four-membered rings, and their means are over the atoms other than hydrogen. The mean bond length averages each kind of bond's median, and leaves out bonds to hydrogen. The formation energy is from the elements' crystals and molecules, whose runs had their own cutoff and k-meshes, with no correction. The electrons' responses are plain r²SCAN's. The spectrum is of independent electrons on a finer mesh, with the empty bands raised by HSE06's shift. The index is at 633 nm, from ε∞ in a finite field, with that spectrum's dispersion. A defect's absorption can pull a cell's index below √ε∞.", "check_against_measurements": {"summary": "Against measurements on deposited films, at their measured densities, this method's mean error, and its root-mean-square error in a change, were: Young's modulus 15% high and 31% (9 cases, and 4 with no value); index 31% high and 76% (10 cases, and 7 with no value); dielectric constant κ 4% low and 23% (13 cases, and 1 with no value). Over amorphous materials of all sorts, they were 1% high and 2% for 50 bond lengths, and 1% high and 13% for 53 coordination numbers. The index did no better than predicting no change. No formation energy or thermal conductivity was compared.", "properties": {"Young's modulus": {"bar": "missed, with an error in a change of 31%, against a bar of 22% and 143% for predicting no change", "least_change_taken_as_resolved": "37%"}, "dielectric constant κ": {"bar": "missed, with an error in a change of 23%, against a bar of 15% and 40% for predicting no change", "least_change_taken_as_resolved": "27%"}, "mean bond length": {"bar": "missed, with an error in a change of 2.7% among films, against a bar of 2% and 22% for predicting no change", "least_change_taken_as_resolved": "4%"}, "mean coordination number": {"bar": "missed, with an error in a change of 13% (15% among films), against a bar of 10% and 69% for predicting no change", "least_change_taken_as_resolved": "17%"}}, "failed": {"refractive index": "an error in a change of 76%, against a bar of 3.5% and 18% for predicting no change"}}, "atoms_in_the_cell": {"C": 66, "H": 4, "Si": 31}, "density_g_per_cm3": 2.129, "youngs_modulus_gpa": 147.186, "mean_coordination": 3.402, "mean_bond_length_angstrom": 1.784, "formation_energy_ev_per_atom": 0.49, "pressure_gpa": -2.61, "bulk_modulus_gpa": 91.153, "shear_modulus_gpa": 59.789, "hse06_gap_between_levels_at_gamma_ev": 0.55, "failures": ["It gave no response to a field. Its ε∞ was very uneven or far too large, as a level in the gap can make it, and is left out."], "structure_from_the_learned_potential": {"cubic_cell_side_angstrom": 10.915, "positions_angstrom": {"C": [[10.845, 2.264, 0.218], [0.767, 2.591, 10.017], [10.074, 3.191, 2.513], [5.813, 10.723, 3.937], [8.68, 4.624, 8.001], [7.114, 9.975, 7.246], [9.545, 7.797, 9.759], [4.205, 2.67, 9.605], [0.684, 4.939, 2.671], [3.778, 0.4, 1.138], [2.7, 6.777, 1.153], [8.854, 6.503, 9.667], [8.934, 2.42, 2.724], [0.462, 6.424, 6.875], [1.344, 6.227, 4.73], [2.892, 6.083, 9.741], [10.171, 0.91, 0.276], [2.306, 6.915, 5.567], [10.554, 7.773, 8.78], [6.003, 4.306, 10.497], [2.989, 3.622, 9.363], [3.951, 5.412, 7.779], [6.272, 2.557, 5.446], [6.01, 0.338, 9.926], [9.089, 9.057, 10.349], [3.335, 2.717, 5.616], [0.234, 5.9, 5.567], [7.46, 6.133, 0.967], [8.052, 9.203, 0.291], [5.532, 3.335, 9.618], [1.489, 5.957, 3.302], [1.718, 4.556, 0.321], [4.408, 4.58, 6.826], [8.135, 5.614, 4.84], [2.446, 6.74, 2.561], [3.307, 5.002, 9.013], [7.55, 4.169, 8.72], [4.595, 8.857, 5.904], [0.843, 4.297, 1.382], [10.527, 4.243, 3.326], [8.357, 10.457, 7.448], [10.472, 6.582, 7.973], [7.266, 3.472, 5.612], [7.903, 5.882, 10.474], [4.056, 1.342, 2.038], [3.009, 10.019, 1.315], [5.582, 8.681, 0.949], [2.401, 5.866, 0.146], [4.83, 2.134, 2.74], [8.728, 0.609, 8.433], [1.787, 3.567, 10.214], [7.05, 4.854, 5.138], [3.345, 7.772, 3.156], [7.208, 4.812, 9.908], [7.906, 1.756, 2.814], [0.597, 1.97, 8.72], [0.779, 0.618, 5.128], [1.799, 7.032, 6.869], [9.328, 5.805, 8.468], [4.058, 3.099, 6.967], [6.561, 3.021, 8.568], [6.733, 9.807, 4.266], [1.838, 10.158, 0.37], [3.39, 2.653, 8.285], [10.871, 3.159, 1.306], [10.725, 0.641, 6.096]], "H": [[8.188, 5.731, 1.683], [2.54, 3.455, 5.445], [8.007, 2.128, 10.634], [9.258, 0.938, 0.869]], "Si": [[8.096, 7.4, 4.965], [7.397, 1.519, 9.454], [2.397, 10.267, 9.381], [9.905, 10.675, 9.686], [2.135, 1.294, 8.028], [6.467, 10.251, 0.538], [10.119, 1.678, 7.58], [8.984, 3.49, 6.539], [8.041, 9.025, 3.23], [4.163, 10.402, 4.833], [0.411, 9.401, 8.316], [5.689, 10.681, 8.175], [3.915, 8.282, 1.351], [5.762, 5.15, 1.254], [0.603, 10.295, 3.661], [0.423, 10.729, 1.259], [4.057, 9.133, 7.756], [6.326, 0.921, 2.525], [6.503, 8.894, 5.872], [9.853, 4.82, 4.926], [9.854, 9.965, 6.409], [2.543, 1.012, 5.742], [4.244, 0.888, 10.304], [3.169, 7.073, 8.181], [7.167, 7.925, 1.271], [5.692, 2.078, 7.117], [5.147, 5.226, 5.157], [3.949, 7.365, 4.889], [4.77, 3.032, 4.377], [9.975, 8.699, 4.484], [2.721, 9.57, 3.183]]}}, "structure_relaxed_by_dft": {"cubic_cell_side_angstrom": 10.915, "positions_angstrom": {"C": [[10.821, 2.307, 0.215], [0.76, 2.627, 9.999], [10.071, 3.199, 2.538], [5.79, 10.795, 3.837], [8.676, 4.64, 8.06], [7.163, 9.931, 7.119], [9.472, 7.812, 9.934], [4.215, 2.613, 9.585], [0.704, 4.925, 2.701], [3.771, 0.406, 1.099], [2.666, 6.773, 1.173], [8.847, 6.459, 9.81], [8.904, 2.448, 2.716], [0.436, 6.478, 6.933], [1.331, 6.257, 4.777], [2.977, 6.07, 9.765], [10.163, 0.943, 0.281], [2.287, 6.96, 5.596], [10.459, 7.82, 8.838], [6.006, 4.215, 10.546], [3.017, 3.609, 9.358], [4.006, 5.401, 7.798], [6.284, 2.592, 5.439], [6.03, 0.229, 9.912], [9.159, 9.002, 10.655], [3.348, 2.753, 5.596], [0.213, 5.935, 5.626], [7.403, 5.996, 1.069], [8.175, 9.19, 0.874], [5.543, 3.262, 9.634], [1.485, 5.951, 3.349], [1.758, 4.54, 0.339], [4.452, 4.575, 6.823], [8.141, 5.64, 4.665], [2.414, 6.741, 2.58], [3.386, 4.98, 9.033], [7.554, 4.14, 8.761], [4.678, 8.873, 5.783], [0.861, 4.304, 1.405], [10.541, 4.224, 3.365], [8.396, 10.41, 7.418], [10.414, 6.655, 8.049], [7.258, 3.539, 5.613], [7.896, 5.793, 10.578], [4.015, 1.395, 1.953], [3.024, 9.998, 1.311], [5.569, 8.595, 0.914], [2.434, 5.836, 0.163], [4.762, 2.183, 2.697], [8.718, 0.546, 8.459], [1.81, 3.561, 10.217], [7.066, 4.893, 5.061], [3.33, 7.769, 3.157], [7.209, 4.74, 9.972], [7.853, 1.807, 2.756], [0.598, 1.98, 8.72], [0.763, 0.63, 5.098], [1.786, 7.061, 6.92], [9.294, 5.821, 8.569], [4.1, 3.094, 6.955], [6.568, 2.996, 8.574], [6.801, 9.93, 4.043], [1.848, 10.194, 0.367], [3.41, 2.655, 8.257], [10.868, 3.185, 1.314], [10.716, 0.64, 6.088]], "H": [[8.124, 5.615, 1.812], [2.549, 3.499, 5.443], [7.988, 2.114, 10.659], [9.25, 0.973, 0.886]], "Si": [[7.974, 7.426, 4.388], [7.385, 1.473, 9.476], [2.393, 10.295, 9.392], [9.855, 10.607, 9.783], [2.13, 1.322, 7.999], [6.442, 10.191, 0.599], [10.102, 1.648, 7.599], [8.966, 3.524, 6.577], [8.241, 9.41, 2.898], [4.184, 10.426, 4.769], [0.359, 9.393, 8.352], [5.757, 10.63, 8.103], [3.884, 8.271, 1.352], [5.738, 4.957, 1.322], [0.596, 10.295, 3.626], [0.456, 10.788, 1.26], [4.146, 9.087, 7.66], [6.249, 0.978, 2.443], [6.611, 8.929, 5.636], [9.83, 4.865, 4.933], [9.903, 9.935, 6.417], [2.535, 1.05, 5.709], [4.233, 0.829, 10.244], [3.216, 7.056, 8.174], [7.046, 7.763, 1.371], [5.728, 2.041, 7.102], [5.158, 5.251, 5.151], [3.943, 7.368, 4.884], [4.756, 3.081, 4.343], [9.945, 8.717, 4.422], [2.708, 9.57, 3.172]]}}, "run_times": ["melt and quenches on learned NEPs in LAMMPS, and an anneal on PET-MAD-S 1.6, 6 runs (101 to 105 atoms): 5,407 to 5,930 s each on 4 vCPUs (AMD EPYC).", "r²SCAN+rVV10 relaxation in VASP, 4 runs (101 to 105 atoms): 318 to 944 s each on 16 vCPUs (AMD EPYC, Intel Xeon).", "r²SCAN response to a field in VASP, 2 runs (101 to 105 atoms): 1,177 to 2,894 s each on 16 vCPUs (AMD EPYC, Intel Xeon).", "a step, with no result: 4,032 s on 16 vCPUs (Intel Xeon).", "r²SCAN+rVV10 force constants in VASP, 2 runs (101 to 105 atoms): 287 to 721 s each on 16 vCPUs (AMD EPYC, Intel Xeon).", "r²SCAN+rVV10 elastic constants in VASP, 4 runs (101 to 105 atoms): 656 to 915 s each on 16 vCPUs (AMD EPYC, Intel Xeon).", "HSE06 levels in VASP, 2 runs (101 to 105 atoms): 84 to 107 s each on 16 vCPUs (AMD EPYC).", "r²SCAN optical spectrum in VASP, 2 runs (101 to 105 atoms): 328 to 352 s each on 16 vCPUs (AMD EPYC, Intel Xeon)."]}